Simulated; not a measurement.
{"formula": "RbInS2", "space_group": "I4/mcm", "property": "lattice thermal conductivity", "of": {"temperature_K": 600}, "method": {"name": "the phonons' Boltzmann equation with three-phonon, four-phonon and isotope scattering, and wave-like tunnelling between branches, on forces from r²SCAN+rVV10", "program": "The DFT code, phono3py 4.13 and FourPhonon 1.3, with our own scripts for the force constants", "known_error": "In our tests near 300 K, some in PBEsol, crystals that were too anharmonic for this method or had imaginary modes came out at 0.3 to 4 times the measured value."}, "notes": ["The crystal is taken as perfectly ordered, and any mixing of its elements on one kind of site, as in a solid solution, would usually lower the conductivity, and greatly if their masses differ widely.", "Wavevectors q are in the reciprocal axes of the conventional cell.", "The remaining notes are on the crystal's structure and ground state.", "The gap in r²SCAN+rVV10 is typically 20 to 30% too narrow, by our tests."], "caution": "Some of these results are doubtful; see the notes after them.", "structure": {"cell": {"a": 7.966, "c": 6.753}, "sites": [["Rb", "4a", 0, 0, 0.25], ["In", "4b", 0, 0.5, 0.25], ["S", "8h", 0.1635, 0.6635, 0]], "relaxed_in": "r²SCAN+rVV10", "starting_structure": "a calculated one from the Materials Cloud three-dimensional crystals database, as copied in the data set Massive Atomic Diversity"}, "values": {"conductivity_W_per_m_K": null}, "ground_state": {"method": "r²SCAN+rVV10", "program": "dft", "energy_above_hull_meV_per_atom": 24, "magnetic_order": "none"}, "notes_on_the_results": {"notes": ["The conductivity isn't settled, since in displacements as large as thermal motion's at 600 K the cubic forces are 30.2% of the harmonic ones, and we trust force constants of the lattice at rest only up to 30%. Its phonons' widths are on average 6.8% of their frequencies. The fitted force constants give no imaginary phonon.", "The solution itself came to 1.62 W/(m K), as a mean over directions. That and the figures below may be far off, and count as no values. In our tests, crystals that were too anharmonic mostly came out at 0.4 to 0.9 times their measured conductivities, but CuI at 4 times. The force constants were fitted to the forces in 90 randomly displaced supercells, with Born charges found by perturbation theory with r²SCAN.", "By direction, the solution came to 1.09 W/(m K) in the plane of a and b, and 2.69 along c.", "The heat capacity is 1.52 MJ/(m³ K). In displacements as large as classical thermal motion's, the cubic forces are 30% of the harmonic ones. The strongest bonds set that figure, which says little of a loosely held atom. Over all the modes, most of which carry little heat, the phonons' widths are on average 6.8% of their frequencies. Four-phonon collisions make 21% of the scattering of those that carry the heat.", "Half of the heat is carried by phonons below 45 cm⁻¹, and nine tenths below 127, in a spectrum that reaches 340 and whose widest gap runs from 189 to 253. Half is carried by free paths of over 11 nm, in modes that hold 2.4% of the heat capacity. Half is carried by phonons that are faster than 2.1 km/s, and half by those that live longer than 5.5 ps. These medians follow whichever modes still carry the heat, so more scattering can raise them. Those figures are of the mean over directions. In the worst one, half of the heat is carried by modes that hold 0.88% of the heat capacity, and the carriers' velocities have a median component that way of 1.4 km/s, and their lifetimes a median of 6.5 ps. In the best, those are 1.9%, 2.2 km/s and 4.3 ps.", "By frequency, in steps of 20 cm⁻¹ from zero, the shares of the heat are 10, 33, 27, 6, 6, 6, 6 and 4%, with 4% above 160. By branch, counted from the lowest at each wavevector, the first 6 carry 21, 26, 25, 1, 2 and 1%, and the other 18 together 24%.", "These are the 8 modes with the largest shares of the heat on this mesh of 1,458 wavevectors, each with its number of equivalent wavevectors, its frequency, speed and lifetime, and their joint share: branch 3 at q = (1/9, 0, 1/9), ×8, 29 cm⁻¹, 4.5 km/s, 19 ps, 4.4%; branch 3 at q = (0, 0, 1/9), ×2, 27 cm⁻¹, 4.9 km/s, 34 ps, 3.1%; branch 3 at q = (1/9, 1/9, 1/9), ×8, 31 cm⁻¹, 4.1 km/s, 13 ps, 2.2%; branch 2 at q = (1/9, 0, 1/9), ×8, 18 cm⁻¹, 2.7 km/s, 18 ps, 1.6%; branch 2 at q = (2/9, 1/9, 1/9), ×16, 29 cm⁻¹, 2.6 km/s, 12 ps, 1.4%; branch 2 at q = (1/9, 0, 0), ×4, 8 cm⁻¹, 1.8 km/s, 69 ps, 1.4%; branch 3 at q = (1/9, 0, 0), ×4, 17 cm⁻¹, 3.5 km/s, 17 ps, 1.3%; branch 3 at q = (1/9, 0, 2/9), ×8, 54 cm⁻¹, 4.3 km/s, 7.8 ps, 1.2%. The modes nearest Γ also stand for the longer waves that the mesh misses, so their shares, and those of the lowest frequencies, depend on the mesh. The four-phonon rates are sampled at random, so the lifetime and share of a mode that is scattered mostly that way can be far off.", "It would be 27% higher without four-phonon scattering, the same with one isotope of each element, and the same by relaxation times, which treat every collision as resisting the flow. Tunnelling between modes gives 8% of it, or 0.13 W/(m K), which is left out of the shares of the heat above. Our own correction for the longest sound waves, which phono3py's mesh samples poorly, gives 7% of the conductivity. In grains of 100 nm, whose walls scatter every phonon, it is 1.36 W/(m K), or 84% as much. That includes 0.13 W/(m K) of tunnelling, which was calculated again with the walls' scattering added to the modes' widths. Of the heat in those grains, tunnelling aside, half is carried below 49 cm⁻¹ and nine tenths below 136, and the lowest three branches carry 66%. With tunnelling, the conductivity within such a grain is 0.92 W/(m K) along a, 0.92 along b and 2.23 along c. Tunnelling isn't calculated again for the mean values without four-phonon scattering and with one isotope of each element, but is held at 0.13 W/(m K).", "By the fitted force constants, the lowest optical mode at Γ is 69 cm⁻¹, moving the atoms mostly along c, with 67% of its kinetic energy on Rb and 25% on In; and the lowest mode of the waves that double the cell, at the zone-boundary point q = (0, 0, 1), is 39 cm⁻¹, moving the atoms mostly perpendicular to c, with 56% of its kinetic energy on In, 28% on Rb and 16% on S. Under 40 cm⁻¹ the fit can be off by tens of cm⁻¹, and can hide a weak instability. A mode can be low because its atoms are heavy, so these shares needn't show which atom is held most loosely.", "At 600 K its phonons are strongly damped. Heat then also shifts their frequencies, which is left out, and can change the value by a third or more.", "A separate calculation of its harmonic spectrum, by frozen waves, found no imaginary mode at its own wavevectors.", "The remaining notes are on the crystal's structure and ground state.", "The crystal lies 24 meV per atom above another structure of this formula, a measured one (COD 1535651) in space group C2/c."]}, "run_times": {"this_property": ["Drawing of randomly displaced supercells: 1 s on 4 vCPUs (AMD EPYC).", "r²SCAN+rVV10 single point, 76 runs: from 6 s (32 atoms, 9 k-points) to 13 s (40 atoms, 12 k-points) on 16 vCPUs (AMD EPYC), summing to 11 min.", "r²SCAN+rVV10 single point, 18 runs: from 11 s (24 atoms, 9 k-points) to 16 s (24 atoms, 12 k-points) on 4 vCPUs (AMD EPYC), summing to 4.2 min.", "r²SCAN DFPT permittivity and Born charges with their ground state (8 atoms, 4×4×4 k-mesh, further k-points of its own for the field's response): 21 s on 4 vCPUs (AMD EPYC).", "phono3py and FourPhonon, phonon Boltzmann transport with three-phonon scattering and randomly sampled four-phonon processes, after a fit of force constants to given forces (8 atoms, 1,458 three-phonon q-points): 4.9 min on 16 vCPUs (AMD EPYC).", "Together these used 4.6 vCPU-hours."]}}